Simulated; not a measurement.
{"formula": "Ba3Sr3Zn2In", "space_group": "P-62m", "property": "relaxed structure and formation energy", "method": {"name": "r²SCAN", "program": "dft", "known_error": "On alloys and other crystals with few anions or none in our tests, it missed measured formation enthalpies by 0.05 eV per atom and volumes by 1.5% on average. Its competing phases and elements may have used any of our builds. Put on one zero, their energies agreed within 0.13 meV per atom in nine of ten, but about one magnetic run in fifty ended in another state."}, "notes": ["A learned potential took the relaxation's first steps, and DFT finished it. No distortion of lower symmetry was looked for, except any that an order of spins or orbitals brings, so the crystal may be unstable against one.", "The hull is built from a list of measured and predicted phases of these elements, in the same method. Most of those were relaxed by a learned potential and then loosely by DFT, which in a few left the potential's cell as it was.", "The states at the Fermi level are averaged over about 0.1 eV.", "Our list of phases has no other structure of this formula, so none was compared."], "caution": "Some of these results are doubtful; see the notes after them.", "structure": {"cell": {"a": 8.677, "c": 5.669}, "sites": [["Ba", "3f", 0.4132, 0, 0], ["Sr", "3g", 0.738, 0, 0.5], ["Zn", "2d", "1/3", "2/3", 0.5], ["In", "1a", 0, 0, 0]], "relaxed_in": "r²SCAN", "before_relaxation": {"source": "a calculated one from the Alexandria database", "space_group": "P-62m", "cell": {"a": 8.733, "c": 5.663}, "sites": [["Ba", "3f", 0.4141, 0, 0], ["Sr", "3g", 0.7413, 0, 0.5], ["Zn", "2d", "1/3", "2/3", 0.5], ["In", "1a", 0, 0, 0]]}}, "values": {"formation_energy_eV_per_atom": -0.208, "energy_above_hull_meV_per_atom": 41, "cohesive_energy_eV_per_atom": 2.08, "band_gap_eV": 0.0, "states_at_fermi_level_per_eV_per_atom": 0.45, "unenhanced_sommerfeld_coefficient_mJ_per_K2_per_mol_of_atoms": 1.06, "density_g_per_cm3": 4.13, "volume_Å3_per_atom": 41.08, "magnetic_order": "ferrimagnetic", "kind_of_order_is_decided_in_this_method": true, "net_moment_μB_per_formula_unit": 0.73, "dimensions_of_bonding": 3, "is_polar": false, "nearest_neighbours_Å": {"Sr–Zn": 3.25, "Ba–In": 3.59}, "neighbours": {"Ba": "1 In at 3.59 Å, 4 Zn at 3.86 Å, 6 Sr (2 at 4.00 and 4 at 4.23 Å) and 4 Ba at 4.53 Å", "Sr": "2 Zn at 3.25 Å (101° apart), 2 In at 3.63 Å, 2 Sr at 3.94 Å and 6 Ba (2 at 4.00 and 4 at 4.23 Å) [distorted cuboctahedron]", "Zn": "3 Sr at 3.25 Å and 6 Ba at 3.86 Å", "In": "3 Ba at 3.59 Å and 6 Sr at 3.63 Å"}, "lowest_mixture_of_other_formulas": [{"formula": "Ba2Zn", "space_group": "I4/mmm", "share_of_atoms": 0.485, "formation_energy_eV_per_atom": -0.149, "structure_is_from": "the Materials Project"}, {"formula": "Sr28In11", "space_group": "Imm2", "share_of_atoms": 0.38, "formation_energy_eV_per_atom": -0.388, "structure_is_from": "the Materials Project"}, {"formula": "SrZn", "space_group": "Pnma", "share_of_atoms": 0.121, "formation_energy_eV_per_atom": -0.201, "structure_is_from": "the Materials Project"}, {"formula": "Ba28In11", "space_group": "Imm2", "share_of_atoms": 0.014, "formation_energy_eV_per_atom": -0.395, "structure_is_by_analogy": true}], "energy_above_that_mixture_meV_per_atom": 41}, "notes_on_the_results": {"notes": ["The formation energy is relative to bcc Ba, fcc Sr (ferromagnetic in r²SCAN, unlike the real metal; the moments lower that metal by about 8 meV per Sr atom), hcp Zn and tetragonal In.", "Only some starts reach its moments, and DFT often gives such a metal moments that the real one lacks, so this one's may not be real.", "In its magnetic order, a distortion shifts atoms by up to 0.04 Å, which is averaged out in the structure that is given."]}, "run_times": {"relaxation_and_ground_state": ["The learned potential PET-MAD, first guess at the structure, which DFT may not use (9 atoms): 9 s on 4 vCPUs (Intel Xeon).", "r²SCAN single point, 7 runs (9 atoms): from 12 s (112 k-points, light settings) to 44 s (128 k-points, spin-polarised, light settings) on 4 vCPUs (AMD EPYC), summing to 3.6 min.", "r²SCAN single point, 6 runs (18 atoms, spin-polarised, light settings): from 14 s (4×4×4 k-mesh) to 39 s (56 k-points) on 16 vCPUs (AMD EPYC), summing to 2.8 min.", "r²SCAN relaxation, 6 runs (9 atoms): from 12 s (324 k-points, 2 steps) to 39 s (324 k-points, spin-polarised, 2 steps) on 16 vCPUs, summing to 2.8 min.", "r²SCAN single point with band energies, 3 runs (9 atoms, 324 k-points, spin-polarised): from 31 s (bands at 18 k-points) to 48 s (bands at 96 k-points) on 16 vCPUs (AMD EPYC), summing to 1.9 min.", "Together these used 2.3 vCPU-hours."]}}